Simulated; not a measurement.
{"formula": "AgAsS2O8", "space_group": "R-3", "property": "band gap under pressure", "method": {"name": "r²SCAN, from cells of slightly less and more volume with the shape and atoms relaxed, at 0 K", "program": "dft", "known_error": "In our tests of r²SCAN on nine mostly stiff crystals without moments, the gap's dE/d ln V was on average 1.0 eV from the measured one and its dE/dP 7 meV per GPa, though a soft crystal's error per GPa can be many times that."}, "notes": ["The remaining notes are on the crystal's structure and ground state.", "r²SCAN puts Cu's and Ag's filled d levels too high, so such a compound's gap is typically 0.8 to 1.5 eV too narrow, and can close."], "caution": "Some of these results are doubtful; see the notes after them.", "structure": {"cell": {"a": 4.82, "c": 21.869}, "sites": [["Ag", "3a", 0, 0, 0], ["As", "3b", 0, 0, 0.5], ["S", "6c", 0, 0, 0.2491], ["O", "6c", 0, 0, 0.3154], ["O", "18f", 0.002, 0.2925, 0.2255]], "relaxed_in": "r²SCAN", "starting_structure": "a calculated one from the Alexandria database"}, "values": {"gap_slope_with_pressure_meV_per_GPa": 73.4, "gap_slope_with_log_volume_eV": -2.99, "least_direct_gap_slope_with_log_volume_eV": null, "hydrostatic_bulk_modulus_GPa": 40.7}, "ground_state": {"method": "r²SCAN", "program": "dft", "energy_above_hull_meV_per_atom": 73, "band_gap_eV": 3.83, "magnetic_order": "none"}, "notes_on_the_results": {"notes": ["With 2% less and more volume (steps of 0.02 in ln V), and the shape and atoms relaxed, the pressure changes by +0.89 and −0.74 GPa, which is a bulk modulus of 40.7 GPa. Each 1% of volume changes a by 0.11% and c by 0.78%.", "The r²SCAN gap changes by +57 meV when squeezed and by −63 meV when stretched, so dE/d ln V is −2.99 eV and dE/dP is 73.4 meV per GPa.", "The least direct gap changes by +66 meV when squeezed and by −75 meV when stretched. Those make no single slope. The squeezed side alone gives a dE/d ln V of −3.28 eV and the stretched side −3.73, and neither counts as a result."]}, "run_times": {"this_property": ["r²SCAN relaxation in a fixed cell, 5 runs (12 atoms, 256 k-points): from 6 s (1 step) to 14 s (5 steps) on 16 vCPUs (AMD EPYC), summing to 51 s.", "r²SCAN single point with band energies, 3 runs (12 atoms, bands at 53 k-points): from 9 s (81 k-points) to 10 s (64 k-points) on 4 vCPUs (AMD EPYC), summing to 29 s.", "Together these used 16 vCPU-minutes."]}}